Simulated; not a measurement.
{"material": "amorphous SiO₂/largely crystalline HfO₂ with an oxide layer of 50% Gd and 50% Sm, at 3.6×10¹⁴ cations/cm²", "family": "thinner and thicker dipole layers between amorphous silica and largely crystalline hafnia", "design": {"dopant": "Sm", "codopant": "Gd", "share": 50, "cations": 4}, "added_cations_1e14_per_cm2": {"Gd": 1.81, "Sm": 1.81}, "method": "Learned potentials made this structure. NEP89 quenched the two films, and PET-MAD relaxed them, and then, with every mass set to 25 u, melted the middle of the stack at 5000 K, held it at 3200 K for 4.5 ps, cooled it to 1400 K in 9 ps and then to 100 K, and relaxed it. r²SCAN in VASP at 420 eV (PAW, Γ point, dipole correction) then relaxed it for up to 12 steps, towards 0.12 eV/Å. Atoms tagged 0 stayed where the potentials put them, and those tagged 2 moved as one body. A threshold shift is the vacuum step of a blank, which is the same stack with a layer of HfO₂, less this stack's. The learned potential is poor for open 4f shells, so it melted Y in place of Gd, and only the DFT relaxation tells the two apart. There Gd is trivalent, with its 4f electrons held in the core, so their levels are left out of the gap. The learned potential is poor for open 4f shells, so it melted Y in place of Sm, and only the DFT relaxation tells the two apart. There Sm is trivalent, with its 4f electrons held in the core, so their levels are left out of the gap. Our DFT code has no PAW file of Eu, Gd or Yb with 4f in the core, so VASP calculated these cells. The undoped ones are our DFT code's. The blank's layer has as many cations as this one. What HSE06 adds to the blank is taken from a blank with eight. No cell was tested for whether bonds still join the silica to the hafnia.", "check_against_measurements": "At this dose the method failed its check. With La, Al and Y, mean shifts from the blank were 0.165 V off, where predicting no shift gives 0.166, though the three came out in the measured order. From the stack with no layer, which wasn't the check's zero, they were 0.05 V off. The measured values were interpolated or scaled from other doses, and the other elements and quantities are unchecked at this one. Measured with Gd alone, in other stacks: about −0.35 V from a cap of unknown dose, though +0.11 V without the gate's silicon overlayer (Caraveo-Frescas et al., Applied Physics Letters, 2012). No measured shift was compared for Sm.", "limits": "There is no silicon channel, gate metal or fixed charge, and the layer was put at the interface by hand. The potentials have no explicit long-range electrostatics. PET-MAD's energies favour large dipoles more than r²SCAN's do, so it probably exaggerates differences between layers. The slab's free faces can set its gap. The melt's height is fixed by an assumed volume for each oxide, which the added thickness mostly repeats.", "note": "This is one small glass. Its step scatters from glass to glass by 0.6 to 1.2 V, depending on the layer, so only the mean of many is a prediction. A state's shares are of its weight inside VASP's PAW spheres, and another division would give other shares.", "caution": "Some of these results are doubtful; see the notes after them.", "zero_of_the_shifts": "The blank only adds HfO₂ to HfO₂, which should shift nothing, yet its vacuum step lies 0.21 ± 0.05 V from that of the stack with no layer, for an unknown cause. So the zero of these shifts is unsure by about that much, and those from the blank were mostly more negative than the measured ones.", "threshold_shift_of_all_cells_V": {"mean": -0.301, "standard_error": 0.076, "cells": 128, "mean_from_the_stack_with_no_layer": -0.088}, "r2SCAN": {"vacuum_step_hafnia_less_silica_eV": 0.01, "slab_gap_eV": 4.002, "highest_filled_state_shares": {"O": 0.94, "Si": 0.0, "Hf": 0.06, "Gd": 0.0, "Sm": 0.0}, "lowest_empty_state_shares": {"O": 0.35, "Si": 0.13, "Hf": 0.34, "Gd": 0.11, "Sm": 0.07}, "threshold_shift_V": -1.609, "largest_force_left_eV_per_angstrom": 0.412, "dopants": {"Gd": {"effective_coordination_number": 4.21, "oxygen_bond_angstrom": 2.214, "share_of_its_oxygens_on_Si": 0.22, "share_of_its_oxygens_on_Hf": 0.78}, "Sm": {"effective_coordination_number": 5.35, "oxygen_bond_angstrom": 2.329, "share_of_its_oxygens_on_Si": 0.36, "share_of_its_oxygens_on_Hf": 0.82}}, "Si_O_Si_bridges": 41, "oxygens_on_one_Si": 14, "O_O_bonds": 0}, "structure_from_the_learned_potentials": {"cell_angstrom": [10.5, 10.5, 28.0], "elements": "O O Si O O Si O Si Si O O O Si O O O O O O O O O O Si O O O O O Si Si O Si Si O O O O Si O O O O Si Si O Si Si Si O O Si Si O Si O O O Si O O O Si O Si O O Si O O O Si O O Hf O O O Hf O Hf O O O O O O Hf O O Hf O O O O O Hf O Hf O Hf O Hf O Hf Hf O Hf Hf Hf O Hf O O Hf O O Hf O Hf O Hf O O O O O O O O Hf Hf O Hf O O O O Hf O Hf O O O O O O Gd Sm Gd O O O Sm", "tags": "1011100100000111101111000110011001011110001000101000001011010010000110101212212112111221121111211222112222122221212121221122122111121112222112121111111111", "positions_angstrom": [[7.014, 7.649, 11.516], [4.267, 9.809, 8.834], [5.266, 2.905, 13.757], [9.2, 3.836, 13.933], [3.71, 3.54, 14.149], [1.011, 0.326, 6.787], [6.202, 9.382, 6.914], [8.07, 0.586, 12.09], [4.406, 6.244, 7.255], [1.91, 1.123, 5.685], [3.037, 5.492, 7.646], [6.726, 3.792, 5.226], [10.164, 8.204, 6.674], [0.877, 6.172, 10.297], [9.346, 1.617, 12.418], [1.159, 10.492, 12.551], [8.39, 3.79, 11.36], [7.624, 4.59, 7.644], [2.182, 9.066, 10.516], [6.24, 8.282, 14.001], [3.719, 9.808, 12.632], [2.841, 0.84, 10.487], [8.337, 10.475, 7.904], [10.288, 6.881, 9.215], [7.386, 8.302, 8.952], [1.754, 3.909, 9.357], [8.496, 9.831, 11.057], [5.408, 3.419, 7.507], [9.9, 5.67, 8.209], [2.488, 10.26, 11.704], [7.348, 7.417, 13.085], [10.489, 1.35, 7.492], [3.357, 1.663, 6.212], [1.38, 4.635, 10.749], [8.288, 2.269, 6.572], [0.378, 3.806, 11.731], [2.723, 4.764, 11.649], [0.705, 6.273, 13.918], [7.998, 8.396, 10.463], [9.252, 4.658, 5.722], [2.946, 2.609, 7.493], [0.332, 9.541, 6.061], [7.1, 5.966, 13.733], [2.288, 4.052, 7.821], [7.985, 3.82, 6.254], [8.599, 2.178, 9.208], [7.622, 2.764, 10.388], [4.647, 9.438, 7.293], [2.77, 10.134, 9.366], [0.233, 6.815, 6.039], [1.908, 10.267, 8.011], [6.268, 4.406, 8.497], [8.918, 1.454, 7.81], [4.84, 5.424, 5.89], [0.713, 5.622, 15.38], [10.433, 8.205, 8.288], [4.8, 2.385, 16.936], [6.399, 3.67, 9.874], [7.622, 9.087, 7.567], [9.341, 7.445, 10.443], [4.16, 0.255, 6.44], [5.475, 5.844, 8.464], [9.482, 3.287, 12.451], [4.175, 7.852, 7.046], [10.364, 5.351, 6.677], [8.543, 8.26, 6.514], [1.026, 4.237, 6.82], [3.856, 4.569, 12.754], [8.808, 8.01, 13.487], [4.233, 2.712, 5.296], [7.046, 1.498, 11.202], [5.255, 3.833, 5.911], [9.757, 5.422, 16.161], [6.679, 0.787, 22.714], [6.391, 2.619, 18.347], [6.682, 4.286, 22.724], [1.428, 0.785, 22.715], [0.164, 0.708, 19.135], [2.723, 9.527, 22.345], [9.384, 0.548, 15.31], [6.576, 5.98, 18.326], [9.449, 2.535, 20.955], [5.424, 0.727, 18.954], [0.524, 2.047, 16.838], [6.867, 6.375, 16.247], [9.12, 7.787, 22.767], [6.727, 6.033, 20.762], [5.255, 6.613, 14.949], [5.772, 7.688, 18.94], [6.724, 9.536, 20.757], [10.31, 6.124, 18.214], [3.164, 0.13, 15.456], [0.826, 9.812, 16.899], [5.82, 10.016, 16.269], [6.728, 2.543, 20.76], [8.455, 6.457, 18.485], [7.905, 4.701, 15.345], [1.476, 6.031, 20.762], [2.726, 2.53, 22.348], [6.68, 7.788, 22.716], [4.171, 0.443, 17.289], [8.585, 9.34, 17.264], [7.975, 9.533, 22.341], [4.196, 9.529, 20.955], [0.062, 0.784, 21.241], [7.976, 2.533, 22.345], [5.161, 1.351, 13.886], [7.976, 6.034, 22.347], [2.724, 6.028, 22.35], [0.061, 7.784, 21.241], [3.869, 7.781, 22.772], [3.46, 3.954, 16.34], [3.874, 4.279, 22.774], [4.358, 5.641, 16.451], [5.31, 7.781, 21.244], [2.643, 0.963, 18.509], [4.198, 6.031, 20.962], [9.581, 0.633, 17.327], [1.427, 7.78, 22.717], [0.065, 4.284, 21.245], [5.628, 4.33, 19.114], [1.589, 9.65, 18.747], [9.12, 0.781, 22.766], [9.447, 9.535, 20.949], [6.326, 3.613, 14.714], [3.868, 0.776, 22.768], [1.478, 2.54, 20.761], [1.265, 6.718, 16.571], [7.409, 3.956, 17.196], [2.719, 3.806, 18.105], [4.83, 9.958, 14.263], [5.315, 4.283, 21.248], [0.115, 4.31, 19.042], [1.299, 2.616, 18.596], [1.673, 4.354, 15.513], [4.2, 2.533, 20.961], [1.474, 9.532, 20.758], [9.124, 4.282, 22.768], [5.31, 0.781, 21.242], [0.444, 7.865, 19.055], [2.197, 8.446, 16.005], [1.431, 4.283, 22.723], [3.942, 8.138, 15.078], [9.448, 6.034, 20.958], [5.126, 3.637, 12.283], [3.218, 9.029, 17.738], [0.989, 8.938, 14.523], [6.88, 9.549, 18.523], [7.996, 9.415, 15.174], [0.372, 7.981, 12.723], [7.355, 10.494, 13.371], [7.915, 1.304, 18.183], [4.252, 5.977, 13.365], [0.944, 0.651, 14.736]]}, "structure_after_r2SCAN": {"cell_angstrom": [10.5, 10.5, 28.0], "elements": "O O Si O O Si O Si Si O O O Si O O O O O O O O O O Si O O O O O Si Si O Si Si O O O O Si O O O O Si Si O Si Si Si O O Si Si O Si O O O Si O O O Si O Si O O Si O O O Si O O Hf O O O Hf O Hf O O O O O O Hf O O Hf O O O O O Hf O Hf O Hf O Hf O Hf Hf O Hf Hf Hf O Hf O O Hf O O Hf O Hf O Hf O O O O O O O O Hf Hf O Hf O O O O Hf O Hf O O O O O O Gd Sm Gd O O O Sm", "tags": "1011100100000111101111000110011001011110001000101000001011010010000110101212212112111221121111211222112222122221212121221122122111121112222112121111111111", "positions_angstrom": [[6.981, 7.584, 11.413], [4.267, 9.809, 8.834], [5.348, 2.949, 13.673], [9.298, 3.838, 13.906], [3.814, 3.599, 14.132], [1.011, 0.326, 6.787], [6.202, 9.382, 6.914], [8.016, 0.581, 12.094], [4.406, 6.244, 7.255], [1.91, 1.123, 5.685], [3.037, 5.492, 7.646], [6.726, 3.792, 5.226], [10.164, 8.204, 6.674], [0.881, 6.182, 10.301], [9.298, 1.602, 12.402], [1.312, 10.865, 12.467], [8.383, 3.781, 11.361], [7.624, 4.59, 7.644], [2.16, 9.172, 10.553], [6.324, 8.251, 13.873], [3.826, 9.834, 12.557], [2.968, 0.911, 10.404], [8.337, 10.475, 7.904], [10.288, 6.881, 9.215], [7.386, 8.302, 8.952], [1.773, 3.926, 9.355], [8.457, 9.829, 11.062], [5.408, 3.419, 7.507], [9.9, 5.67, 8.209], [2.612, 10.413, 11.696], [7.376, 7.33, 12.961], [10.489, 1.35, 7.492], [3.357, 1.663, 6.212], [1.393, 4.632, 10.755], [8.288, 2.269, 6.572], [0.378, 3.766, 11.672], [2.717, 4.784, 11.666], [0.813, 6.28, 13.749], [7.988, 8.395, 10.454], [9.252, 4.658, 5.722], [2.946, 2.609, 7.493], [0.332, 9.541, 6.061], [7.111, 5.896, 13.616], [2.288, 4.052, 7.821], [7.985, 3.82, 6.254], [8.599, 2.178, 9.208], [7.618, 2.753, 10.392], [4.647, 9.438, 7.293], [2.782, 10.168, 9.361], [0.233, 6.815, 6.039], [1.908, 10.267, 8.011], [6.268, 4.406, 8.497], [8.918, 1.454, 7.81], [4.84, 5.424, 5.89], [0.827, 5.726, 15.258], [10.433, 8.205, 8.288], [4.823, 2.458, 16.776], [6.412, 3.664, 9.86], [7.622, 9.087, 7.567], [9.352, 7.47, 10.42], [4.16, 0.255, 6.44], [5.475, 5.844, 8.464], [9.496, 3.27, 12.428], [4.175, 7.852, 7.046], [10.364, 5.351, 6.677], [8.543, 8.26, 6.514], [1.026, 4.237, 6.82], [3.89, 4.62, 12.739], [8.874, 7.893, 13.262], [4.233, 2.712, 5.296], [7.01, 1.493, 11.19], [5.255, 3.833, 5.911], [9.848, 5.529, 16.006], [6.675, 0.892, 22.496], [6.382, 2.716, 18.218], [6.678, 4.391, 22.506], [1.424, 0.89, 22.497], [0.174, 0.816, 18.931], [2.719, 9.632, 22.128], [9.366, 0.578, 15.173], [6.556, 6.054, 18.144], [9.445, 2.64, 20.737], [5.432, 0.84, 18.781], [0.496, 2.199, 16.676], [7.026, 6.548, 16.061], [9.116, 7.892, 22.549], [6.723, 6.138, 20.545], [5.318, 6.695, 14.88], [5.748, 7.759, 18.741], [6.72, 9.642, 20.539], [10.321, 6.235, 18.053], [3.253, 0.172, 15.305], [0.868, 9.951, 16.669], [5.878, 10.061, 16.137], [6.724, 2.648, 20.543], [8.463, 6.518, 18.28], [7.98, 4.771, 15.263], [1.472, 6.136, 20.545], [2.722, 2.636, 22.13], [6.676, 7.893, 22.498], [4.177, 0.517, 17.133], [8.74, 9.428, 17.249], [7.971, 9.638, 22.123], [4.192, 9.634, 20.737], [0.058, 0.89, 21.023], [7.972, 2.638, 22.127], [5.174, 1.402, 13.714], [7.972, 6.138, 22.13], [2.72, 6.133, 22.132], [0.057, 7.888, 21.024], [3.865, 7.886, 22.555], [3.585, 4.076, 16.304], [3.87, 4.384, 22.557], [4.628, 5.688, 16.471], [5.306, 7.886, 21.027], [2.638, 1.073, 18.285], [4.194, 6.136, 20.744], [9.572, 0.777, 17.162], [1.423, 7.885, 22.5], [0.06, 4.389, 21.027], [5.607, 4.422, 18.928], [1.566, 9.736, 18.535], [9.116, 0.886, 22.548], [9.443, 9.64, 20.731], [6.474, 3.575, 14.596], [3.864, 0.88, 22.55], [1.474, 2.646, 20.544], [1.344, 6.89, 16.37], [7.393, 4.092, 17.072], [2.764, 3.902, 18.005], [5.045, 10.01, 14.144], [5.311, 4.388, 21.031], [0.124, 4.402, 18.841], [1.312, 2.724, 18.426], [1.818, 4.483, 15.43], [4.196, 2.638, 20.743], [1.47, 9.637, 20.541], [9.12, 4.387, 22.551], [5.306, 0.886, 21.025], [0.436, 7.98, 18.851], [2.26, 8.633, 15.776], [1.427, 4.388, 22.505], [4.046, 8.212, 14.982], [9.444, 6.139, 20.741], [5.151, 3.713, 12.215], [3.216, 9.14, 17.571], [1.027, 9.028, 14.274], [6.888, 9.606, 18.334], [8.204, 9.22, 15.123], [0.485, 7.948, 12.512], [7.293, 10.468, 13.37], [7.909, 1.434, 17.966], [4.27, 6.033, 13.344], [0.988, 0.9, 14.623]]}, "notes_on_the_results": {"known_limit": "Where our DFT code holds a lanthanide's 4f shell in the core, it uses pslibrary's PAW files with an added f projector. That projector was set by agreement with VASP, so a repeat in VASP isn't wholly independent. "}, "run_times": ["melt and quench of 2 cells with the learned potential PET-MAD, 64 runs (154 atoms): 2,703 to 4,880 s each on 4 vCPUs (AMD EPYC).", "r²SCAN relaxation in VASP, 128 runs (154 atoms): 825 to 3,685 s each on 16 vCPUs (AMD EPYC, Intel Xeon).", "HSE06 single point in VASP, 4 runs (154 atoms): 1,452 to 1,565 s each on 16 vCPUs (AMD EPYC)."]}